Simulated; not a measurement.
{"formula": "K2PdS2", "space_group": "Immm", "property": "lattice thermal conductivity", "of": {"temperature_K": 600}, "method": {"name": "the phonons' Boltzmann equation with three-phonon, four-phonon and isotope scattering, and wave-like tunnelling between branches, on forces from r²SCAN", "program": "The DFT code, phono3py 4.13 and FourPhonon 1.3, with our own scripts for the force constants", "known_error": "In our test of r²SCAN near 300 K on 7 crystals with such strongly damped phonons, it was typically a factor of 1.4 from the measured value, and mostly too low."}, "notes": ["The crystal is taken as perfectly ordered, and any mixing of its elements on one kind of site, as in a solid solution, would usually lower the conductivity, and greatly if their masses differ widely.", "The conductivity is a mean over directions, for the perfect lattice as it is at 0 K, whether or not that survives to this temperature.", "The force constants were fitted to the forces in 138 randomly displaced supercells, with Born charges found by perturbation theory with r²SCAN.", "The strongest bonds set the cubic forces' share, which says little of a loosely held atom.", "The carriers' medians are weighted by the heat that each mode carries, and that of the free path needn't be the product of the other two. These medians follow whichever modes still carry the heat, so more scattering can raise them.", "The carriers' speed along a direction is only its part that way, and the figures that name no direction are of the mean.", "Branches are counted from the lowest at each wavevector.", "The phonons' mesh has 2,926 wavevectors, and a listed mode's share of the heat is that of all its equivalent wavevectors together. The modes nearest Γ also stand for the longer waves that the mesh misses, so their shares, and those of the lowest frequencies, depend on the mesh. The four-phonon rates are sampled at random, so the lifetime and share of a mode that is scattered mostly that way can be far off.", "Tunnelling between branches is in the conductivity, and is left out of the shares of the heat and of the medians.", "Wavevectors q are in the reciprocal axes of the conventional cell.", "The remaining notes are on the crystal's structure and ground state.", "The gap in r²SCAN is typically 20 to 30% too narrow, by our tests."], "caution": "Some of these results are doubtful; see the notes after them.", "values": {"conductivity_W_per_m_K": 1.7, "conductivity_by_axis_W_per_m_K": {"a": 3.2, "b": 0.97, "c": 0.92}, "isotopically_pure_conductivity_W_per_m_K": 1.7, "conductivity_in_100_nm_grains_W_per_m_K": 1.5, "conductivity_by_axis_within_one_100_nm_grain_W_per_m_K": {"a": 2.8, "b": 0.79, "c": 0.77}, "frequency_below_which_heat_is_carried_in_100_nm_grains_cm-1": {"50%": 72, "90%": 149}, "percent_of_heat_by_the_lowest_three_branches_in_100_nm_grains": 65, "lattice_thermal_diffusivity_mm2_per_s": 1.0, "isochoric_heat_capacity_MJ_per_m3_K": 1.69, "heat_carriers": {"median_free_path_nm": 6.5, "median_speed_km_per_s": 2.4, "median_lifetime_ps": 2.4, "percent_of_heat_capacity_that_carries_half_the_heat": 2.7}, "heat_carriers_along_the_best_direction": {"median_speed_km_per_s": 2.2, "median_lifetime_ps": 2.0, "percent_of_heat_capacity_that_carries_half_the_heat": 2.7}, "heat_carriers_along_the_worst_direction": {"median_speed_km_per_s": 1.7, "median_lifetime_ps": 3.7, "percent_of_heat_capacity_that_carries_half_the_heat": 0.52}, "frequency_below_which_heat_is_carried_cm-1": {"50%": 64, "90%": 138}, "percent_of_heat_by_frequency_cm-1": {"0 to 20": 10, "20 to 40": 19, "40 to 60": 17, "60 to 80": 17, "80 to 100": 9, "100 to 120": 12, "120 to 140": 6, "140 to 160": 2, "160 to 180": 3, "over 180": 5}, "percent_of_heat_by_branch": {"1": 20, "2": 25, "3": 24, "4": 4, "5": 5, "6": 7, "7 to 15": 15}, "modes_that_carry_the_most_heat": [{"branch": 3, "at": "q = (1/19, 0, 0)", "equivalent_wavevectors": 2, "frequency_cm-1": 28, "speed_km_per_s": 5.7, "lifetime_ps": 25, "percent_of_heat": 2.4}, {"branch": 3, "at": "q = (0, 1/11, 0)", "equivalent_wavevectors": 2, "frequency_cm-1": 18, "speed_km_per_s": 4.2, "lifetime_ps": 41, "percent_of_heat": 1.8}, {"branch": 3, "at": "q = (1/19, 0, 1/7)", "equivalent_wavevectors": 4, "frequency_cm-1": 30, "speed_km_per_s": 4.9, "lifetime_ps": 14, "percent_of_heat": 1.8}, {"branch": 2, "at": "q = (0, 1/11, 1/7)", "equivalent_wavevectors": 4, "frequency_cm-1": 17, "speed_km_per_s": 2.6, "lifetime_ps": 42, "percent_of_heat": 1.4}, {"branch": 2, "at": "q = (1/19, 1/11, 0)", "equivalent_wavevectors": 4, "frequency_cm-1": 18, "speed_km_per_s": 2.8, "lifetime_ps": 35, "percent_of_heat": 1.3}, {"branch": 3, "at": "q = (0, 0, 1/7)", "equivalent_wavevectors": 2, "frequency_cm-1": 22, "speed_km_per_s": 4.2, "lifetime_ps": 20, "percent_of_heat": 1.1}, {"branch": 2, "at": "q = (1/19, 0, 1/7)", "equivalent_wavevectors": 4, "frequency_cm-1": 21, "speed_km_per_s": 3.2, "lifetime_ps": 18, "percent_of_heat": 0.9}, {"branch": 1, "at": "q = (1/19, 1/11, 1/7)", "equivalent_wavevectors": 8, "frequency_cm-1": 20, "speed_km_per_s": 2.4, "lifetime_ps": 18, "percent_of_heat": 0.9}], "heat_capacity_weighted_anharmonic_linewidth_percent_of_frequency": 4.9, "cubic_forces_at_classical_thermal_displacements_percent_of_harmonic": 30, "four_phonon_percent_of_heat_carrying_phonons_scattering": 22, "tunnelling_percent_of_conductivity": 9}, "structure": {"cell": {"a": 3.614, "b": 7.143, "c": 9.363}, "sites": [["K", "4i", 0, 0, 0.3085], ["Pd", "2b", 0, 0.5, 0.5], ["S", "4g", 0, 0.2172, 0]], "relaxed_in": "r²SCAN", "starting_structure": "a calculated one from the Materials Project"}, "ground_state": {"method": "r²SCAN", "program": "dft", "energy_above_hull_meV_per_atom": 0, "magnetic_order": "none"}, "notes_on_the_results": {"notes": ["The conductivity would be 36% higher without four-phonon scattering, and 3% lower in the relaxation-time approximation.", "Our own correction for the longest sound waves, which phono3py's mesh samples poorly, gives 6% of the conductivity.", "The grains' walls are taken to scatter every phonon. The conductivity in grains includes 0.15 W/(m K) of tunnelling, which was calculated again with the walls' scattering added to the modes' widths. The values by axis within one grain include tunnelling.", "Tunnelling isn't calculated again for the mean values without four-phonon scattering and with one isotope of each element, but is held at 0.15 W/(m K).", "By the fitted force constants, the lowest optical mode at Γ is 88 cm⁻¹, moving the atoms mostly along a, with 100% of its kinetic energy on K; and the lowest mode of the waves that double the cell, at the zone-boundary point q = (0, 0, 1), is 45 cm⁻¹, moving the atoms mostly along a, with 49% of its kinetic energy on Pd, 31% on S and 20% on K. A mode can be low because its atoms are heavy, so these shares needn't show which atom is held most loosely.", "At 600 K its phonons are strongly damped. Heat then also shifts their frequencies, which is left out, and can change the value by a third or more.", "A separate calculation of its harmonic spectrum, by frozen waves, found no imaginary mode at its own wavevectors.", "The remaining notes are on the crystal's structure and ground state.", "Learned potentials relaxed some other structures of this formula and put them higher, and DFT didn't calculate them, so one may still be lower."]}, "run_times": {"this_property": ["Drawing of randomly displaced supercells: 1 s on 4 vCPUs (AMD EPYC).", "r²SCAN single point, 138 runs: from 11 s (20 atoms, 12 k-points) to 32 s (30 atoms, 12 k-points) on 4 vCPUs (AMD EPYC), summing to 45 min.", "r²SCAN single point, 4 runs (30 atoms): from 14 s (24 k-points) to 23 s (3×3×3 k-mesh) on 16 vCPUs, summing to 68 s.", "r²SCAN DFPT permittivity and Born charges with their ground state (5 atoms, 135 k-points, further k-points of its own for the field's response): 57 s on 4 vCPUs (AMD EPYC).", "phono3py and FourPhonon, phonon Boltzmann transport with three-phonon scattering and randomly sampled four-phonon processes, after a fit of force constants to given forces (5 atoms, 2,926 three-phonon q-points): 6.9 min on 16 vCPUs (AMD EPYC).", "Together these used 5.2 vCPU-hours."]}}